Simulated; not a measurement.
{"formula": "Sc8Hf", "space_group": "I4/mmm", "property": "a calculation that gave no result", "of": {"calculation": "the spins' linear response", "settings": {"transition": "Néel", "functional": "r2SCAN"}}, "method": {"name": "the spins' linear response, for the crystal as relaxed in r²SCAN", "program": "dft"}, "caution": "The crystal's structure or ground state is in some doubt; see the notes after the results.", "structure": {"cell": {"a": 9.816, "c": 4.621}, "sites": [["Sc", "8h", 0.3391, 0.3391, 0], ["Sc", "8i", 0.3288, 0, 0], ["Hf", "2a", 0, 0, 0]], "relaxed_in": "r²SCAN", "starting_structure": "a calculated one from the Alexandria database"}, "ground_state": {"method": "r²SCAN", "program": "dft", "energy_above_hull_meV_per_atom": 87, "magnetic_order": "antiferromagnetic"}, "notes_on_the_results": {"notes": ["The calculation in r²SCAN gave no ordering temperature. The response couldn't be completed, as happens where a moment dies on the finer mesh or the state is unstable, so there are no values.", "The remaining notes are on the crystal's structure and ground state.", "DFT often gives a metal weak moments that the real one lacks, so this one's may not be real."]}, "run_times": {"this_calculation": ["r²SCAN single point (18 atoms, 32 k-points, spin-polarised, light settings): 36 s on 4 vCPUs (AMD EPYC).", "r²SCAN single point with exchange couplings, stopped by an error (18 atoms, 275 k-points, spin-polarised): 2.4 min on 16 vCPUs (AMD EPYC).", "Together these used 41 vCPU-minutes."]}}